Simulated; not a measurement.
{"material": "amorphous Sn₈₀Zr₁₄Zn₆ oxide", "nominal_atomic_percent": {"O": 65.99, "Sn": 27.21, "Zn": 2.04, "Zr": 4.76}, "how_its_cells_were_made": "The learned potential PET-MAD-S 1.6 cooled 6 melts of about 100 atoms (starting temperature 3000 to 3600 K) at 66 to 79 K/ps, with its pressure corrected to DFT's, to 45% of their starting temperature, and then to 300 K in a few ps. VASP, in r²SCAN+rVV10 without spin, then relaxed each glass's atoms and volume at 0 K. Springs kept the hot anions from pairing. So fast a quench leaves more disorder than a real glass has, and the composition may really crystallise or unmix.", "cell": "Number 2 of 6. One cell's values scatter about the glass's.", "atoms_in_the_cell": {"O": 66, "Sn": 27, "Zn": 2, "Zr": 5}, "structure": {"method": "A learned potential's quench, last relaxed in r²SCAN+rVV10 by our DFT code.", "cubic_cell_side_angstrom": 10.761, "positions_angstrom": {"O": [[3.5, 10.23, 8.24], [3.57, 3.09, 0.68], [8.4, 3.35, 9.65], [1.54, 3.7, 2.16], [8.71, 0.99, 10.5], [4.33, 8.56, 0.44], [6.55, 9.15, 2.61], [9.37, 3.05, 4.71], [4.5, 0.95, 3.03], [4.03, 1.63, 6.26], [4.6, 7.45, 8.5], [1.6, 6.8, 0.04], [10.49, 4.84, 8.08], [9.71, 9.59, 0.3], [1.04, 4.0, 5.64], [6.16, 3.1, 4.8], [0.1, 5.45, 3.17], [8.46, 10.71, 5.97], [6.89, 5.69, 9.43], [3.39, 9.23, 2.77], [2.61, 2.52, 4.18], [5.72, 10.47, 6.16], [8.02, 4.58, 6.91], [10.08, 2.39, 7.56], [7.27, 8.03, 10.61], [7.34, 8.34, 5.24], [2.56, 5.27, 8.05], [0.63, 0.9, 5.56], [5.8, 6.25, 1.29], [1.61, 9.56, 10.48], [5.89, 5.85, 6.24], [1.14, 0.85, 2.34], [4.04, 5.39, 10.48], [8.34, 5.88, 1.55], [9.1, 9.94, 8.43], [5.91, 3.35, 10.3], [7.32, 5.48, 4.04], [6.61, 3.23, 2.02], [5.18, 6.96, 3.83], [8.79, 7.93, 3.12], [9.09, 2.56, 1.81], [1.23, 7.87, 8.06], [4.86, 4.22, 7.96], [10.22, 9.11, 4.87], [3.75, 7.78, 6.15], [2.09, 2.25, 8.19], [6.68, 1.98, 7.76], [4.2, 4.29, 2.97], [10.09, 4.89, 10.7], [1.61, 6.8, 4.78], [9.67, 6.18, 5.56], [2.33, 9.6, 5.15], [10.02, 7.2, 9.46], [3.55, 5.04, 5.38], [3.3, 0.44, 0.83], [7.8, 7.6, 7.71], [0.88, 10.42, 8.02], [9.63, 10.76, 2.93], [6.42, 10.08, 8.71], [6.43, 0.34, 0.62], [1.53, 4.15, 9.96], [7.15, 0.88, 3.8], [0.58, 1.55, 10.38], [2.75, 6.54, 2.44], [0.84, 8.59, 2.62], [4.18, 1.62, 9.39]], "Sn": [[5.35, 4.98, 4.48], [5.37, 7.05, 10.22], [7.77, 9.95, 10.25], [10.21, 0.74, 1.16], [10.75, 9.05, 9.36], [7.75, 6.48, 6.06], [5.13, 0.76, 7.87], [7.84, 2.8, 3.6], [9.9, 4.21, 6.24], [2.36, 8.23, 1.21], [10.47, 3.26, 9.43], [4.14, 6.04, 7.17], [10.54, 7.25, 3.96], [6.82, 3.86, 8.39], [5.37, 1.23, 4.8], [7.39, 2.31, 0.39], [7.31, 9.37, 7.03], [2.42, 0.56, 9.68], [4.94, 10.15, 1.68], [2.47, 9.04, 7.05], [8.54, 6.25, 10.39], [3.33, 7.72, 4.14], [1.01, 6.05, 9.03], [10.04, 0.48, 7.03], [5.08, 4.36, 1.17], [7.01, 7.07, 2.68], [2.81, 2.01, 2.19]], "Zn": [[2.07, 5.11, 0.93], [9.87, 4.54, 1.85]], "Zr": [[0.83, 10.26, 3.89], [2.03, 2.29, 6.1], [3.45, 3.6, 9.32], [2.0, 4.76, 3.88], [8.22, 9.77, 3.97]]}}, "density": {"method": "The volume that VASP's r²SCAN+rVV10 gave after the learned potential's quench.", "known_error": "It was 4% from the measured density (root mean square) in 45 oxide glasses and dense films.", "g_per_cm3": 6.46}, "thermal_conductivity": {"method": "Calculated by the harmonic theory of Allen and Feldman, in r²SCAN+rVV10 without spin, by our plane-wave PAW DFT code. That relaxed the cell's atoms again at its volume, to 0.003 eV/Å, and found its force constants by perturbation theory, at 500 eV and Γ. They were interpolated to 4×4×4 wavevectors, with the long-ranged forces of the Born charges. A mode's diffusivity sums its couplings to the others by the heat flux, and we gave that sum's delta function a Gaussian's standard deviation of 1.1 meV, which is four spacings of the lower half of the modes. The modes have Bose–Einstein statistics, and the structure is frozen at every temperature. Anharmonicity, the long free paths of sound waves, any electrons' heat and a film's interfaces are left out.", "known_error": "It usually reads low, and it failed its check on films. For about 55 bulk oxide glasses at room temperature, it gave a median 0.8 of the measured value, and 0.65 to 1.1 for eight in ten. About a quarter of those were measured as diffusivities, which we multiplied by our own heat capacities. For 19 oxide and nitride films the median was 0.8 too, but that range was 0.5 to 1.6, and it predicted the changes between one laboratory's films no better than assuming none. In–Zn and In–Ga–Zn oxides read 0.45 to 0.75, and no oxide of Hf or Zr could be checked. Other temperatures are nearly unchecked, and the cold values can be much lower still, as Si₃N₄'s was at 100 K.", "at_300_k_w_per_m_k": 0.872, "along_x_y_and_z_at_300_k_w_per_m_k": [0.924, 0.868, 0.824], "by_temperature_w_per_m_k": {"100 K": 0.447, "150 K": 0.613, "200 K": 0.731, "250 K": 0.814, "300 K": 0.872, "400 K": 0.944, "500 K": 0.984, "600 K": 1.01}}, "dielectric_response": {"method": "Perturbation theory in r²SCAN+rVV10 by our DFT code, on a shifted 2×2×2 mesh, with the ions' part from the harmonic modes at Γ. One soft mode can dominate that part in a cell.", "known_error": "These weren't themselves checked against measurements. In 356 oxide cells both constants were a median 2% above those of a method in VASP, whose static constant erred by about 25% against measured oxides. That one was 1.6 to 1.8 times too high for five of nine films with much La or Zr, and only 0.4 to 0.6 of the four highest measured constants, those of Nb₂O₅, SrTa₂O₆, LaLuO₃ and a bismuth borate.", "electronic_dielectric_constant": 4.4, "static_dielectric_constant": 14.9, "mean_born_charges_e": {"O": -2.17, "Sn": 4.2, "Zn": 2.26, "Zr": 5.02}}, "run_times": ["r²SCAN+rVV10 relaxation, perturbation theory with a field and Allen–Feldman sums in our DFT code (100 atoms): 643 s on 16 vCPUs (AMD EPYC)."]}